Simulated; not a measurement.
{"formula": "ScAl3Ge3", "space_group": "R-3", "property": "band gap", "method": {"name": "HSE06, without phonons or spin–orbit coupling", "program": "dft", "known_error": "In our tests HSE06 closed several narrow gaps, of up to 0.3 eV, and an optical one of 0.75 eV. A zero can also be false where the real crystal has a lower symmetry."}, "structure": {"cell": {"a": 7.097, "c": 19.685}, "sites": [["Sc", "6c", 0, 0, 0.1664], ["Al", "18f", 0.0007, 0.3375, 0.2875], ["Ge", "18f", -0.001, 0.3311, 0.755]], "relaxed_in": "r²SCAN", "starting_structure": "a guess, made by putting other elements into another crystal's structure, and relaxing or resizing it with learned potentials"}, "values": {"band_gap_eV": 0.0}, "ground_state": {"method": "r²SCAN", "program": "dft", "energy_above_hull_meV_per_atom": 0, "band_gap_eV": 0.0, "magnetic_order": "none"}, "run_times": {"this_property": ["HSE06 single point with band energies (14 atoms, 4×4×4 k-mesh, bands at 1 k-point): 33 s on 16 vCPUs (AMD EPYC)."]}}